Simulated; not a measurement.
{"series": "Core levels after adsorption of the hydrides of C, N, O and F on bare Si(100), with buckled dimers (p(2×2))", "what_changes": "the element", "about": "These values are gathered from the members' own records, and the series may have further members that aren't given here. A pair of members is compared in the methods that have both. The methods disagree on it if two put it in opposite orders, each by more than any stated margin, and it's otherwise too close to tell if one is within that margin. Signs are counted likewise. A percentage is null where the mean size is within the margin. Agreement between methods doesn't show that they're right.", "quantities": [{"quantity": "shift of the named atom's line from the free molecule's, in eV", "methods_and_checks": ["Plane-wave PAW DFT in VASP 6.6.1, as the difference of total energies with and without a core hole, corrected on a surface for the hole's periodic images. Each functional takes the same structure, which r²SCAN+rVV10 in our DFT code relaxed, mostly from a learned potential's proposal. Each element's binding energies are tied to one measured line, so the functionals' agreement on their size shows little, and it's their changes between members that test them. The runs have a frozen core, and on our test molecules r²SCAN's 2p shifts of Al, Si, P and S were on average 6 to 7% larger than all-electron PySCF's, by up to 0.6 eV, and some metals' were off by as large a share or more. A small shift whose initial- and final-state parts nearly cancel can be off by a larger one. A member with unlike atoms of an element gives the sort that its note names. Unless the quantity names an element, that atom can be of another element from one member to the next, as the one that binds comes first. Outside metals each face has its own zero, its vacuum level, so a change of binding energy between faces includes that of their potentials, and spectra wouldn't show it as it stands. Members can differ in their site and coverage, and their own records have the known errors."], "members": [{"member": "NH3", "note": "1s of N in NH3, bonded to 3 H, and to Si of the surface; counted from free NH3's N bonded to 3 H", "r²SCAN": 1.38, "HSE06": 1.37, "PBEsol": 1.17}, {"member": "H2O", "note": "1s of O in H2O, bonded to 2 H, and to Si of the surface; counted from free H2O's O bonded to 2 H", "r²SCAN": 0.11, "HSE06": 0.1, "PBEsol": -0.11}], "agreement": {"margin": 0.1, "all methods": {"on_each_member's_sign": {"agree": 1, "disagree": 1}, "on_each_pair's_order": {"agree": 1, "disagree": 0}}, "HSE06 against r²SCAN": {"on_each_member's_sign": {"agree": 1, "disagree": 0, "too_close_to_tell": 1}, "on_each_pair's_order": {"agree": 1, "disagree": 0}, "mean_difference": -0.01, "mean_absolute_difference_as_percent_of_the_mean_size": 1.3, "mean_absolute_difference_in_changes_between_members_as_percent_of_their_mean_size": 0.0}, "PBEsol against r²SCAN": {"on_each_member's_sign": {"agree": 1, "disagree": 1}, "on_each_pair's_order": {"agree": 1, "disagree": 0}, "mean_difference": -0.215, "mean_absolute_difference_as_percent_of_the_mean_size": 28.9, "mean_absolute_difference_in_changes_between_members_as_percent_of_their_mean_size": 0.8}}}, {"quantity": "shift from the substrate's own line, of a surface atom that the species has changed, in eV", "methods_and_checks": ["Plane-wave PAW DFT in VASP 6.6.1, as the difference of total energies with and without a core hole, corrected on a surface for the hole's periodic images. Each functional takes the same structure, which r²SCAN+rVV10 in our DFT code relaxed, mostly from a learned potential's proposal. Each element's binding energies are tied to one measured line, so the functionals' agreement on their size shows little, and it's their changes between members that test them. The runs have a frozen core, and on our test molecules r²SCAN's 2p shifts of Al, Si, P and S were on average 6 to 7% larger than all-electron PySCF's, by up to 0.6 eV, and some metals' were off by as large a share or more. A small shift whose initial- and final-state parts nearly cancel can be off by a larger one. A member with unlike atoms of an element gives the sort that its note names. Unless the quantity names an element, that atom can be of another element from one member to the next, as the one that binds comes first. Outside metals each face has its own zero, its vacuum level, so a change of binding energy between faces includes that of their potentials, and spectra wouldn't show it as it stands. Members can differ in their site and coverage, and their own records have the known errors."], "members": [{"member": "NH3", "note": "2p3/2 of surface Si bonded to 3 Si, and to N of the species", "r²SCAN": 0.83, "HSE06": 0.84, "PBEsol": 0.77}, {"member": "H2O", "note": "2p3/2 of surface Si bonded to 3 Si, and to O of the species", "r²SCAN": 0.98, "HSE06": 1.02, "PBEsol": 0.9}], "agreement": {"margin": 0.1, "all methods": {"on_each_member's_sign": {"agree": 2, "disagree": 0}, "on_each_pair's_order": {"agree": 1, "disagree": 0}}, "HSE06 against r²SCAN": {"on_each_member's_sign": {"agree": 2, "disagree": 0}, "on_each_pair's_order": {"agree": 1, "disagree": 0}, "mean_difference": 0.025, "mean_absolute_difference_as_percent_of_the_mean_size": 2.8, "mean_absolute_difference_in_changes_between_members_as_percent_of_their_mean_size": 20.0}, "PBEsol against r²SCAN": {"on_each_member's_sign": {"agree": 2, "disagree": 0}, "on_each_pair's_order": {"agree": 1, "disagree": 0}, "mean_difference": -0.07, "mean_absolute_difference_as_percent_of_the_mean_size": 7.7, "mean_absolute_difference_in_changes_between_members_as_percent_of_their_mean_size": 13.3}}}]}